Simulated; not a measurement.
{"formula": "SrIn2Sn", "space_group": "P2_1/m", "property": "plasma frequency and Fermi velocity", "method": {"name": "r²SCAN", "program": "The DFT code and BoltzTraP2 26.3.1", "known_error": "In our tests on 28 metals, its plasma frequencies missed the measured ones by 13% in the median and were mostly too high, most of all in the magnets Fe and FeSn, at 1.7 and 2.6 times the measured."}, "notes": ["BoltzTraP2 interpolated the bands from 644 irreducible k-points. The sums over the Fermi surface are at 300 K, without spin–orbit coupling. The plasma frequency is Drude's, unscreened. All electrons are taken to have one mean free path λ, which isn't calculated. Correlations that make electrons heavier are left out.", "The remaining notes are on the crystal's structure and ground state.", "r²SCAN puts grey tin, the reference for Sn, about 0.1 eV per atom too far below white tin, the metal (against the real difference in Mehl et al., arXiv:2010.07168). So a metal's formation energy can be about 0.1 eV too high for each Sn atom, as our fit to measured intermetallics also finds, with a wide scatter. That changes its energy above the hull only where elemental Sn is a competing phase."], "structure": {"cell": {"a": 5.102, "b": 4.882, "c": 10.229, "beta": 101.76}, "sites": [["Sr", "2e", 0.1009, 0.25, 0.2076], ["In", "2e", 0.5686, 0.25, 0.9448], ["In", "2e", 0.7423, 0.25, 0.505], ["Sn", "2e", 0.3142, 0.25, 0.6666]], "relaxed_in": "r²SCAN", "starting_structure": "a calculated one from the Alexandria database"}, "values": {"plasma_frequency_eV": 2.63, "rms_fermi_velocity_1e5_m_per_s": 5.48, "resistivity_times_mean_free_path_1e-16_ohm_m2": 43.0, "lowest_plasma_frequency_eV": 1.79, "highest_plasma_frequency_eV": 3.17, "resistivity_times_mean_free_path_along_best_axis_1e-16_ohm_m2": 31.3, "resistivity_times_mean_free_path_along_worst_axis_1e-16_ohm_m2": 78.0}, "ground_state": {"method": "r²SCAN", "program": "dft", "energy_above_hull_meV_per_atom": 71, "magnetic_order": "none"}, "notes_on_the_results": {"notes": ["The plasma frequency is 3.17 eV along b, 2.75 at 5° from the normal to the bc plane and 1.79 at 5° from c, with a root mean square of 2.63. On their own k-mesh, these sums have 0.28 states per eV and atom at the Fermi level.", "The resistivity times λ is 31.3 × 10⁻¹⁶ Ω m² along b, 39.9 at 7° from the normal to the bc plane and 78.0 at 7° from c, with a harmonic mean of 43.0."]}, "run_times": {"this_property": ["r²SCAN single point with band energies, 5 runs (8 atoms, 180 k-points): from 9 s (bands at 95 k-points) to 15 s (bands at 644 k-points) on 16 vCPUs (AMD EPYC), summing to 56 s.", "BoltzTraP2, band interpolation and Boltzmann transport, 3 runs (8 atoms): from 2 s (4 bands, 95 irreducible k-points) to 5 s (5 bands, 644 irreducible k-points) on 4 vCPUs (Intel Xeon), summing to 10 s.", "Together these used 16 vCPU-minutes."]}}